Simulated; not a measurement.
{"subject": "Diffusion of one Mo adatom on one layer of pseudomorphic Rh on Ru(0001)", "series": ["Adatoms on one layer of pseudomorphic Rh on Ru(0001), in which the adatom changes", "Mo adatoms on Ru(0001), with a pseudomorphic cap beneath them, in which the cap changes"], "substrate": "The cell has Rh₁₆Ru₄₈ and one adatom, in 10.79 × 10.79 Å at 60°, and is 21.9 Å high. It was cut from the hcp crystal (a = 2.697 Å in r²SCAN+rVV10, and r²SCAN+rVV10's c/a of 1.577), with close-packed rows along x, and its lowest 32 atoms are held. The added element's arrangement is a chosen model, begun on the sites that continue the metal's own stacking, and wasn't compared with others, such as mixed, clustered or misfitted ones. The clean slab was relaxed in each semilocal method, also from one random shake, which found nothing lower by over 0.02 eV. No other reconstruction was tried, whatever the real face does.", "method": {"r²SCAN+rVV10": "Plane-wave PAW in the DFT code, with a cutoff of 450 eV (the middle of a smooth one), 3 × 3 k-points centred on Γ, Gaussian smearing of 0.15 eV extrapolated to zero, and a dipole correction. Sites and saddles were run without spin, unless a test of each found a lower magnetic state. Each site and saddle is converged to 0.03 eV/Å on DFT's own forces, and each saddle's DFT curvature along its path is negative or nearly zero, unless a doubt says otherwise. Forces had an SCF tolerance of 1e-6 eV an atom, which is looser than the default. Each energy had the default, and the program's search for lower electronic states.", "PBEsol": "Converged in the same way at its own lattice constant (-0.2%), with a cutoff of 420 eV. Its points began at r²SCAN+rVV10's, and it had no search of its own for other sites or paths.", "RPBE": "Converged in the same way at its own lattice constant (+1.4%), with a cutoff of 420 eV. Its points began at r²SCAN+rVV10's, and it had no search of its own for other sites or paths.", "search": "The learned potential PET-MAD-S v1.6.0 and then PET-OMAD-S v1.0.0, corrected to this case's 14 r²SCAN+rVV10 points, proposed the structures. From 6 unlike places it found 2 sites and traced 2 paths between sites, and 4 exchanges with one surface atom, of which DFT followed the lowest if it came within about 0.6 eV of the hops. Every energy here is DFT's, but which sites a saddle joins, and the stability of each point in other directions, rest on that corrected potential. An exchange that DFT didn't follow can still end far below the adatom's lowest site.", "left_out": "The energies have no zero-point or thermal part, and no spin–orbit coupling. The cell is neutral, and the surface has no defects but those named."}, "known_errors": ["No measurement on a strained, capped, alloyed or partly covered metal was compared. Against 87 measured barriers on flat faces, mostly of metals, r²SCAN+rVV10's median error is 26% (0.08 eV), more often too high than too low, which misses our mark of 20%. Between cases that share an adatom or a substrate and differ by over 0.1 eV, it has the right order in 169 of 186 pairs, with a mean error of 47% of the mean difference. The measurements have errors too, and those of different laboratories sometimes differ severalfold. On the 67 that all three have, the median errors are 25% in r²SCAN+rVV10, 26% in PBEsol and 19% in RPBE.", "Against 26 measured adsorption energies of metal atoms, nearly all on metals, r²SCAN+rVV10's median error is 26% (0.53 eV; always guessing the measured median gives 15%), and it binds too strongly in 21. That misses our mark of 10%.", "A harder search from other starts, begun on another potential, was made for 24 random cases of this sort. It changed none of 31 barriers by over 0.03 eV, and 2 more had a value in only one of the searches. Rearranged structures are only met by chance, and it met one over 0.1 eV below the usual search's lowest in 1 of those cases. In one its lowest site was 1.6 eV (20%) higher.", "In 15 random cases on flat metals, two more layers with a finer k-mesh and more vacuum changed barriers by a mean of 0.01 eV (2% of their mean size) and at most 0.03 eV, and adsorption energies by a mean of 0.04 eV (1% or less of their mean size) and at most 0.14 eV. In 1 case the larger cell gave no barrier. In one more the two cells' lowest sites were unlike structures, 2.8 eV apart.", "In 11 random cases on flat metals, a wider cell changed barriers by a mean of 0.01 eV (3% of their mean size) and at most 0.07 eV, and adsorption energies by a mean of 0.04 eV (1% of their mean size) and at most 0.11 eV. In one more the two cells' lowest sites were unlike structures, 1.1 eV apart."], "meanings": "An adsorption energy is from the clean slab and the free atom, and is negative where the atom binds. A barrier for hopping is the highest saddle on the lowest route that was found from the adatom's lowest site to a copy of it, less that site's energy. A structure counts as rearranged, and not as a site, if an atom of the slab has left its place, or if the adatom lies over 2 Å below where it would touch the slab from above (by covalent radii).", "energies_eV": {"barrier for hopping, in the easiest direction": {"r²SCAN+rVV10": 0.536, "PBEsol": 0.532, "RPBE": 0.5}, "adsorption energy": {"r²SCAN+rVV10": -4.32, "PBEsol": -5.494, "RPBE": -4.117}}, "agreement_between_methods": ["The barrier for hopping spans 0.036 eV among these 3 methods, or 7% of their mean size.", "The adsorption energy spans 1.377 eV among these 3 methods, or 30% of their mean size.", "They agree on the sign of each energy that more than one of them gives."], "rates_per_second": {"about": "At 25, 100, 250 and 400 °C, for crossing one copy of that saddle from the site that its barrier counts from, by transition-state theory with no tunnelling or recrossing. Every method takes r²SCAN+rVV10's prefactors, which treat the adatom alone, on a held slab, as a quantum harmonic oscillator. The prefactors haven't been checked against measurements, and an error of 0.1 eV in a barrier changes a rate 49-fold at 25 °C and 5.6-fold at 400 °C.", "hopping, in the easiest direction": {"prefactor": "3.7e12, 3.7e12, 3.7e12, 3.7e12 (from vibrations of 4.2, 4.3 and 7.3 THz at the site, and 5.1 and 7.1 THz across the saddle)", "r²SCAN+rVV10": "3.2e3, 2.1e5, 2.5e7, 3.6e8", "PBEsol": "3.8e3, 2.4e5, 2.8e7, 3.8e8", "RPBE": "1.3e4, 6.5e5, 5.6e7, 6.6e8", "fastest_over_slowest": "4.1, 3.1, 2.2, 1.9"}}, "routes_in_r²SCAN+rVV10": {"barrier for hopping, in the easiest direction": "Routes of this height span the whole plane. On the corrected potential one of them has 2 moves, of 1.6 and 1.6 Å, and advances by (-1.4, -2.3) Å."}, "sites_and_saddles_in_r²SCAN+rVV10": {"lowest site": {"place": "an hcp hollow (above an atom of the second layer)", "nearest_neighbours_A": "3 Rh at 2.29", "height_over_the_clean_slab's_outermost_atom_A": 1.66, "most_displaced_atom_of_the_slab": "Rh, by 0.14 Å", "adatom's_Bader_charge_e": 0.73, "adatom's_Hirshfeld_moment_muB": 0.0, "change_in_the_work_function_eV": -0.72, "atoms_around_the_adatom_A": "Mo 0.00 0.00 0.00; Rh 1.44 -0.83 -1.57; Rh 0.00 1.67 -1.57; Rh -1.44 -0.83 -1.57; Rh 2.72 1.57 -1.64; Rh 0.00 -3.14 -1.64; Rh -2.72 1.57 -1.64; Ru 0.00 0.00 -3.79"}, "saddle of the hop": {"energy_over_the_lowest_site_eV": 0.536, "place": "a bridge", "nearest_neighbours_A": "2 Rh at 2.23, 1 Rh at 2.65", "height_over_the_clean_slab's_outermost_atom_A": 1.69, "most_displaced_atom_of_the_slab": "Rh, by 0.17 Å", "adatom's_Bader_charge_e": 0.7, "adatom's_Hirshfeld_moment_muB": 0.0, "change_in_the_work_function_eV": -0.72, "adatom's_rough_share_of_the_motion_along_the_path": 0.9, "atoms_around_the_adatom_A": "Mo 0.00 0.00 0.00; Rh -1.51 0.11 -1.64; Rh 1.51 0.11 -1.64; Rh 0.00 -2.16 -1.55; Rh 0.00 2.42 -1.61; Rh -2.74 -2.23 -1.68; Rh 2.74 -2.23 -1.68; Ru 0.00 0.91 -3.82; Rh -2.72 2.48 -1.69; Rh 2.72 2.48 -1.69"}, "other site 1": {"energy_over_the_lowest_site_eV": 0.291, "place": "an fcc hollow (above no atom of the second layer)", "nearest_neighbours_A": "3 Rh at 2.29", "height_over_the_clean_slab's_outermost_atom_A": 1.71, "most_displaced_atom_of_the_slab": "Rh, by 0.17 Å", "adatom's_Bader_charge_e": 0.74, "adatom's_Hirshfeld_moment_muB": 0.0, "change_in_the_work_function_eV": -0.7, "atoms_around_the_adatom_A": "Mo 0.00 0.00 0.00; Rh 0.00 -1.65 -1.58; Rh -1.43 0.83 -1.58; Rh 1.43 0.83 -1.58; Rh 0.00 3.15 -1.69; Rh 2.73 -1.58 -1.69; Rh -2.73 -1.58 -1.69; Ru 0.00 1.55 -3.84; Ru 1.34 -0.78 -3.84; Ru -1.34 -0.78 -3.84"}}, "clean_surface": {"work_function_eV": {"r²SCAN+rVV10": 5.1, "PBEsol": 5.18, "RPBE": 4.85}, "top_layer's_d_band_centre_from_the_Fermi_level_eV": {"r²SCAN+rVV10": {"Rh": -1.98}}}, "free_atom": {"moment_muB": {"r²SCAN+rVV10": 6.0, "PBEsol": 6.0, "RPBE": 6.0}}, "run_times": ["r²SCAN+rVV10 relaxation of a bulk metal in the DFT code (2 atoms): 12 s on 8 vCPUs (AMD EPYC).", "r²SCAN+rVV10 relaxation of a clean slab (64 atoms): 350 s on 16 vCPUs (AMD EPYC).", "search for sites and paths on the learned potential PET-MAD-S v1.6.0 (65 atoms): 333 s on 8 vCPUs (AMD EPYC).", "r²SCAN+rVV10 single points that steer the search in the DFT code, 2 runs (65 atoms): 318 to 429 s each on 16 vCPUs (AMD EPYC, Intel Xeon).", "search for sites and paths on the learned potential PET-OMAD-S v1.0.0, corrected to the DFT points so far, 2 runs (65 atoms): 81 to 118 s each on 8 vCPUs (Intel Xeon).", "r²SCAN+rVV10 points that settle a minimum, and its search for lower states, in the DFT code, 2 runs (65 atoms): 562 to 1,922 s each on 16 vCPUs (AMD EPYC, Intel Xeon).", "r²SCAN+rVV10 points that settle a saddle, and its search for lower states, in the DFT code (65 atoms): 1,384 s on 16 vCPUs (Intel Xeon).", "r²SCAN+rVV10 single point of a clean slab, with the search for lower states, in the DFT code (64 atoms): 343 s on 16 vCPUs (AMD EPYC).", "r²SCAN+rVV10 states of a free atom in the DFT code (1 atoms): 25 s on 8 vCPUs (AMD EPYC).", "r²SCAN+rVV10 single points for the adatom's vibrations in the DFT code, 2 runs (65 atoms): 186 to 329 s each on 16 vCPUs (AMD EPYC, Intel Xeon).", "PBEsol relaxation of a bulk metal in the DFT code (2 atoms): 8 s on 8 vCPUs (AMD EPYC).", "PBEsol relaxation of a clean slab, 2 runs (64 atoms): 11 to 183 s each on 16 vCPUs (AMD EPYC).", "PBEsol single point of a clean slab, with the search for lower states, in the DFT code (64 atoms): 203 s on 16 vCPUs (AMD EPYC).", "PBEsol states of a free atom in the DFT code (1 atoms): 10 s on 8 vCPUs (AMD EPYC).", "PBEsol points that settle a minimum, and its search for lower states, in the DFT code (65 atoms): 190 s on 16 vCPUs (AMD EPYC).", "PBEsol points that settle a saddle, and its search for lower states, in the DFT code (65 atoms): 273 s on 16 vCPUs (AMD EPYC).", "RPBE relaxation of a bulk metal in the DFT code (2 atoms): 8 s on 8 vCPUs (AMD EPYC).", "RPBE relaxation of a clean slab, 2 runs (64 atoms): 17 to 183 s each on 16 vCPUs (AMD EPYC).", "RPBE single point of a clean slab, with the search for lower states, in the DFT code (64 atoms): 189 s on 16 vCPUs (AMD EPYC).", "RPBE states of a free atom in the DFT code (1 atoms): 9 s on 8 vCPUs (AMD EPYC).", "RPBE points that settle a minimum, and its search for lower states, in the DFT code (65 atoms): 905 s on 16 vCPUs (Intel Xeon).", "RPBE points that settle a saddle, and its search for lower states, in the DFT code (65 atoms): 290 s on 16 vCPUs (AMD EPYC)."]}